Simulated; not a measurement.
{"formula": "Pd7InSi2", "space_group": "I4/mmm", "property": "electric field gradients and quadrupole couplings", "method": {"name": "r²SCAN", "program": "our DFT code", "known_error": "In our tests on 74 crystals, 83 quadrupole couplings of various elements lay typically 10% from the measured ones, and within 25% four times in five, though small ones can be far off."}, "notes": ["The gradients are for atoms at rest. Vzz is the tensor's principal value of largest size. A coupling is the size of eQVzz/h, for the isotope's tabulated quadrupole moment Q (Stone, IAEA, INDC(NDS)-0833, 2021). A site's number counts its element's sites in the structure's order.", "Spin–orbit coupling is left out, which can move the gradients at and beside In. In our tests it moved some heavy elements' by next to nothing, and Bi's in Bi₂Se₃ by over half."], "caution": "Some of these results are doubtful; see the notes after them.", "values": {"sites": {"Pd1": {"Vzz_1e21_V_per_m2": -5.01, "asymmetry": 0.0, "isotope": "105Pd", "quadrupole_coupling_size_MHz": 80.0, "highest_NQR_line_MHz": 24.0}, "Pd2": {"Vzz_1e21_V_per_m2": -1.58, "asymmetry": 0.0, "isotope": "105Pd", "quadrupole_coupling_size_MHz": 25.1, "highest_NQR_line_MHz": 7.54}, "Pd3": {"Vzz_1e21_V_per_m2": -2.05, "asymmetry": 0.27, "isotope": "105Pd", "quadrupole_coupling_size_MHz": 32.8, "highest_NQR_line_MHz": 9.69}, "In": {"Vzz_1e21_V_per_m2": 0.37, "asymmetry": 0.0, "Vzz_axis": "along c", "isotope": "115In", "quadrupole_coupling_size_MHz": 6.9, "highest_NQR_line_MHz": 1.15}, "Si": {"Vzz_1e21_V_per_m2": 0.03}}}, "structure": {"cell": {"a": 3.981, "c": 19.609}, "sites": [["Pd", "2a", 0, 0, 0], ["Pd", "4d", 0, 0.5, 0.25], ["Pd", "8g", 0, 0.5, 0.1055], ["In", "2b", 0, 0, 0.5], ["Si", "4e", 0, 0, 0.1744]], "relaxed_in": "r²SCAN", "starting_structure": "a calculated one from the Alexandria database"}, "ground_state": {"method": "r²SCAN", "program": "our DFT code", "energy_above_hull_meV_per_atom": 1, "magnetic_order": "none"}, "notes_on_the_results": {"notes": ["At In, a coarser mesh of k-points changes the gradient by 13%.", "By Löwdin's projections, In's p orbital along the axis of Vzz holds 0.73 electrons, and the two across it 0.69 each on average. These counts move charge from anions to cations, so they compare only between sites with like neighbours, and to about 0.03 electron. In our tests an imbalance of under 0.2 electron followed the gradient poorly.", "The gradient at Pd1, Pd2 and Pd3 is what is left of large parts that cancel. In our repeats of gradients over 0.3 × 10²¹ V/m² that passed our other checks, our DFT code's and VASP's sizes differed by over a quarter at 3 of 36 sites of Pd and 12 of 55 of Pt.", "At Pd1, Pd2, Pd3 and Si, a coarser mesh of k-points may change the gradient by up to a quarter, or by 0.04 × 10²¹ V/m² where it is small.", "At Si the asymmetry comes out as 0.00. Only Vzz is given as a value, and it shows only that the gradient is near zero, since in a metal so small a one may be mostly the k-mesh's noise."]}, "run_times": {"this_property": ["Our DFT code, r²SCAN single point with electric field gradients, 2 runs (10 atoms): 10 s (1,600 k-points) and 16 s (2,700 k-points) on 16 vCPUs (AMD EPYC).", "Our DFT code, r²SCAN single point (10 atoms, 675 k-points): 28 s on 4 vCPUs (AMD EPYC).", "Together these used 8.8 vCPU-minutes."]}}